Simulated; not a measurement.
{"series": "Core levels of the products of the adsorption of the compounds MCl4 on bare β-Ga₂O₃(010)", "what_changes": "the central atom M", "about": "These values are gathered from the members' own records, and the series may have further members that aren't given here. A pair of members is compared in the methods that have both. The methods disagree on it if two put it in opposite orders, each by more than any stated margin, and it's otherwise too close to tell if one is within that margin. Signs are counted likewise. A percentage is null where the mean size is within the margin. Agreement between methods doesn't show that they're right.", "quantities": [{"quantity": "shift of the named atom's line from the free molecule's, in eV", "methods_and_checks": ["Plane-wave PAW DFT in VASP 6.6.1, as the difference of total energies with and without a core hole, corrected on a surface for the hole's periodic images. Each functional takes the same structure, which r²SCAN+rVV10 in our DFT code relaxed, mostly from a learned potential's proposal. Each element's binding energies are tied to one measured line, so the functionals' agreement on their size shows little, and it's their changes between members that test them. The runs have a frozen core, and on our test molecules r²SCAN's 2p shifts of Al, Si, P and S were on average 6 to 7% larger than all-electron PySCF's, by up to 0.6 eV, and some metals' were off by as large a share or more. A small shift whose initial- and final-state parts nearly cancel can be off by a larger one. A member with unlike atoms of an element gives the sort that its note names. Unless the quantity names an element, that atom can be of another element from one member to the next, as the one that binds comes first. Outside metals each face has its own zero, its vacuum level, so a change of binding energy between faces includes that of their potentials, and spectra wouldn't show it as it stands. Members can differ in their site and coverage, and their own records have the known errors."], "members": [{"member": "SiCl4", "note": "2p3/2 of Si in Cl2Si, bonded to 2 Cl, and to 2 O of the surface; counted from free SiCl4's Si bonded to 4 Cl; its sort is unchecked against measurements", "r²SCAN": -1.48, "HSE06": -1.5, "PBEsol": -1.51}, {"member": "ZrCl4", "note": "3d5/2 of Zr in Cl3Zr, bonded to 3 Cl, and to 3 O of the surface; counted from free ZrCl4's Zr bonded to 4 Cl; its sort is unchecked against measurements", "r²SCAN": -1.85, "HSE06": -1.84, "PBEsol": -1.84}, {"member": "HfCl4", "note": "4f7/2 of Hf in Cl3Hf, bonded to 3 Cl, and to 3 O of the surface; counted from free HfCl4's Hf bonded to 4 Cl; its sort is unchecked against measurements", "r²SCAN": -2.0, "HSE06": -2.02, "PBEsol": -2.01}], "agreement": {"margin": 0.1, "all methods": {"on_each_member's_sign": {"agree": 3, "disagree": 0}, "on_each_pair's_order": {"agree": 3, "disagree": 0}}, "HSE06 against r²SCAN": {"on_each_member's_sign": {"agree": 3, "disagree": 0}, "on_each_pair's_order": {"agree": 3, "disagree": 0}, "mean_difference": -0.01, "mean_absolute_difference_as_percent_of_the_mean_size": 0.9, "mean_absolute_difference_in_changes_between_members_as_percent_of_their_mean_size": 5.8}, "PBEsol against r²SCAN": {"on_each_member's_sign": {"agree": 3, "disagree": 0}, "on_each_pair's_order": {"agree": 3, "disagree": 0}, "mean_difference": -0.01, "mean_absolute_difference_as_percent_of_the_mean_size": 0.9, "mean_absolute_difference_in_changes_between_members_as_percent_of_their_mean_size": 7.7}}}, {"quantity": "Cl 2p3/2 binding energy from the clean face's vacuum level, in eV", "methods_and_checks": ["Plane-wave PAW DFT in VASP 6.6.1, as the difference of total energies with and without a core hole, corrected on a surface for the hole's periodic images. Each functional takes the same structure, which r²SCAN+rVV10 in our DFT code relaxed, mostly from a learned potential's proposal. Each element's binding energies are tied to one measured line, so the functionals' agreement on their size shows little, and it's their changes between members that test them. The runs have a frozen core, and on our test molecules r²SCAN's 2p shifts of Al, Si, P and S were on average 6 to 7% larger than all-electron PySCF's, by up to 0.6 eV, and some metals' were off by as large a share or more. A small shift whose initial- and final-state parts nearly cancel can be off by a larger one. A member with unlike atoms of an element gives the sort that its note names. Unless the quantity names an element, that atom can be of another element from one member to the next, as the one that binds comes first. Outside metals each face has its own zero, its vacuum level, so a change of binding energy between faces includes that of their potentials, and spectra wouldn't show it as it stands. Members can differ in their site and coverage, and their own records have the known errors."], "members": [{"member": "SiCl4", "note": "2p3/2 of Cl, bonded to 2 Ga of the surface; its sort is unchecked against measurements", "r²SCAN": 205.41, "HSE06": 205.43, "PBEsol": 205.38}, {"member": "ZrCl4", "note": "2p3/2 of Cl, bonded to 2 Ga of the surface; its sort is unchecked against measurements", "r²SCAN": 205.65, "HSE06": 205.68, "PBEsol": 205.62}, {"member": "HfCl4", "note": "2p3/2 of Cl, bonded to 2 Ga of the surface; its sort is unchecked against measurements", "r²SCAN": 205.65, "HSE06": 205.68, "PBEsol": 205.62}], "agreement": {"margin": 0.1, "all methods": {"on_each_member's_sign": {"agree": 3, "disagree": 0}, "on_each_pair's_order": {"agree": 2, "disagree": 0, "too_close_to_tell": 1}}, "HSE06 against r²SCAN": {"on_each_member's_sign": {"agree": 3, "disagree": 0}, "on_each_pair's_order": {"agree": 2, "disagree": 0, "too_close_to_tell": 1}, "mean_difference": 0.0267, "mean_absolute_difference_as_percent_of_the_mean_size": 0.0, "mean_absolute_difference_in_changes_between_members_as_percent_of_their_mean_size": 4.2}, "PBEsol against r²SCAN": {"on_each_member's_sign": {"agree": 3, "disagree": 0}, "on_each_pair's_order": {"agree": 2, "disagree": 0, "too_close_to_tell": 1}, "mean_difference": -0.03, "mean_absolute_difference_as_percent_of_the_mean_size": 0.0, "mean_absolute_difference_in_changes_between_members_as_percent_of_their_mean_size": 0.0}}}, {"quantity": "shift from the substrate's own line, of a surface atom that the species has changed, in eV", "methods_and_checks": ["Plane-wave PAW DFT in VASP 6.6.1, as the difference of total energies with and without a core hole, corrected on a surface for the hole's periodic images. Each functional takes the same structure, which r²SCAN+rVV10 in our DFT code relaxed, mostly from a learned potential's proposal. Each element's binding energies are tied to one measured line, so the functionals' agreement on their size shows little, and it's their changes between members that test them. The runs have a frozen core, and on our test molecules r²SCAN's 2p shifts of Al, Si, P and S were on average 6 to 7% larger than all-electron PySCF's, by up to 0.6 eV, and some metals' were off by as large a share or more. A small shift whose initial- and final-state parts nearly cancel can be off by a larger one. A member with unlike atoms of an element gives the sort that its note names. Unless the quantity names an element, that atom can be of another element from one member to the next, as the one that binds comes first. Outside metals each face has its own zero, its vacuum level, so a change of binding energy between faces includes that of their potentials, and spectra wouldn't show it as it stands. Members can differ in their site and coverage, and their own records have the known errors."], "members": [{"member": "SiCl4", "note": "2p3/2 of surface Ga bonded to 3 O, and to Cl of the species; its sort is unchecked against measurements", "r²SCAN": 0.42, "HSE06": 0.42, "PBEsol": 0.42}, {"member": "ZrCl4", "note": "2p3/2 of surface Ga bonded to 3 O, and to Cl of the species; the mean of 2 at 0.12 and 1 at 0.68 in r²SCAN; its sort is unchecked against measurements", "r²SCAN": 0.31, "HSE06": 0.29, "PBEsol": 0.31}, {"member": "HfCl4", "note": "2p3/2 of surface Ga bonded to 3 O, and to Cl of the species; the mean of 2 at 0.14 and 1 at 0.70 in r²SCAN; its sort is unchecked against measurements", "r²SCAN": 0.33, "HSE06": 0.31, "PBEsol": 0.32}], "agreement": {"margin": 0.1, "all methods": {"on_each_member's_sign": {"agree": 3, "disagree": 0}, "on_each_pair's_order": {"agree": 1, "disagree": 0, "too_close_to_tell": 2}}, "HSE06 against r²SCAN": {"on_each_member's_sign": {"agree": 3, "disagree": 0}, "on_each_pair's_order": {"agree": 1, "disagree": 0, "too_close_to_tell": 2}, "mean_difference": -0.0133, "mean_absolute_difference_as_percent_of_the_mean_size": 3.8, "mean_absolute_difference_in_changes_between_members_as_percent_of_their_mean_size": null}, "PBEsol against r²SCAN": {"on_each_member's_sign": {"agree": 3, "disagree": 0}, "on_each_pair's_order": {"agree": 1, "disagree": 0, "too_close_to_tell": 2}, "mean_difference": -0.00333, "mean_absolute_difference_as_percent_of_the_mean_size": 0.9, "mean_absolute_difference_in_changes_between_members_as_percent_of_their_mean_size": null}}}]}